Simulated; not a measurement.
{"formula": "BaSc2Sb2", "space_group": "I4/mmm", "property": "electric field gradients and quadrupole couplings", "method": {"name": "r²SCAN+rVV10", "program": "dft", "known_error": "In our tests on 74 crystals, none a known magnet or with a U, 83 quadrupole couplings lay typically 10% from the measured ones, but small ones can be far off, and in four salts with nearly degenerate d orbitals Fe's Mössbauer splittings were mostly 1.6 to 3 times too large."}, "notes": ["The gradients are for atoms at rest. Vzz is the tensor's principal value of largest size. A coupling is the size of eQVzz/h, for the isotope's tabulated quadrupole moment Q (Stone, IAEA, INDC(NDS)-0833, 2021).", "Spin–orbit coupling is left out, which can move the gradients at and beside Sb. In our tests it moved some heavy elements' by next to nothing, and Bi's in Bi₂Se₃ by over half.", "The gradients are those of the magnetic state, whose order, uneven filling of the orbitals or slight distortion can give a site a gradient or an asymmetry that the structure's symmetry forbids. Where it makes a site's atoms differ, the largest is given. An NQR line leaves out the hyperfine field of that order, which would split it.", "The remaining notes are on the crystal's structure and ground state.", "r²SCAN+rVV10 can give a metal moments that are too large, or that the real one lacks, and can choose the wrong order."], "caution": "Some of these results are doubtful; see the notes after them.", "values": {"sites": {"Ba": {"Vzz_1e21_V_per_m2": -3.46, "asymmetry": 0.0, "isotope": "137Ba", "quadrupole_coupling_size_MHz": 19.8, "highest_NQR_line_MHz": 9.88}, "Sc": {"Vzz_1e21_V_per_m2": 2.19, "asymmetry": 0.0, "isotope": "45Sc", "quadrupole_coupling_size_MHz": 11.6, "highest_NQR_line_MHz": 2.49}, "Sb": {"Vzz_1e21_V_per_m2": 8.06, "asymmetry": 0.0, "Vzz_axis": "along c", "isotope": "121Sb", "quadrupole_coupling_size_MHz": 106, "highest_NQR_line_MHz": 31.7}}}, "structure": {"cell": {"a": 4.631, "c": 14.446}, "sites": [["Ba", "2a", 0, 0, 0], ["Sc", "4d", 0, 0.5, 0.25], ["Sb", "4e", 0, 0, 0.3726]], "relaxed_in": "r²SCAN+rVV10", "starting_structure": "a calculated one from the Alexandria database"}, "ground_state": {"method": "r²SCAN+rVV10", "program": "dft", "energy_above_hull_meV_per_atom": 67, "magnetic_order": "ferromagnetic", "kind_of_order_is_decided_in_this_method": false}, "notes_on_the_results": {"notes": ["By Löwdin's projections, Sb's p orbital along the axis of Vzz holds 1.29 electrons, and the two across it 1.38 each on average. These counts move charge from anions to cations, so they compare only between sites with like neighbours, and to about 0.03 electron. In our tests an imbalance of under 0.2 electron followed the gradient poorly.", "At Ba and Sc, a coarser mesh of k-points may change the gradient by up to a quarter, or by 0.04 × 10²¹ V/m² where it is small.", "The remaining notes are on the crystal's structure and ground state.", "The magnetic order is undecided, since the lowest states are too close to rank with confidence."]}, "run_times": {"this_property": ["r²SCAN+rVV10 single point with electric field gradients, 2 runs (5 atoms, spin-polarised): 27 s (1,200 k-points) and 44 s (2,700 k-points) on 16 vCPUs.", "r²SCAN+rVV10 single point (5 atoms, 576 k-points, spin-polarised): 47 s on 4 vCPUs (AMD EPYC).", "Together these used 22 vCPU-minutes."]}}